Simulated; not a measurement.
{"formula": "KScO2", "space_group": "R-3m", "property": "point defect", "of": {"defect": "Pm on Sc's site"}, "method": {"name": "HSE06 supercell at one k-point, with the atoms held where r²SCAN left them after a search in PBEsol, and corrected for its size, with the 4f electrons of Pm held in the core, as many as Pm³⁺ has", "program": "VASP 6.6.1, with our DFT code for the band gap and the permittivities, and pydefect 0.10.1 for the correction", "known_error": "This sort of defect wasn't checked systematically, but donors' levels deeper than 0.1 eV were 0.3 eV from measured ones on average, and anion vacancies' 0.5 eV; any level at which the 4f shell of Pm gains or loses an electron is missing, and so is any charge that needs one."}, "notes": ["Charges from +2 to −2 were calculated, in a supercell of 64 atoms whose images lie 9.6 Å apart. There, at one mean-value k-point, away from Γ, VASP relaxed 15 defect structures with PBEsol, and then, with r²SCAN, the best at each charge that the defect held. A relaxation stops, often at its first step in the second functional, once it is predicted to gain under 4 meV more in the first or 8 meV in the second, and that gain is counted. One that runs out of steps may have up to 50 meV left. The size correction (after Kumagai and Oba) uses a static permittivity of 8.4 to 19.0 by axis.", "An electron that might trap itself beside it wasn't sought.", "The remaining notes are on the crystal's structure and ground state.", "The gap in r²SCAN is typically 20 to 30% too narrow, by our tests."], "caution": "Some of these results are doubtful; see the notes after them.", "values": {"stable_charges": null, "transition_levels": null}, "structure": {"cell": {"a": 3.213, "c": 18.314}, "sites": [["K", "3a", 0, 0, 0], ["Sc", "3b", 0, 0, 0.5], ["O", "6c", 0, 0, 0.226]], "relaxed_in": "r²SCAN", "starting_structure": "a calculated one from the Materials Project"}, "ground_state": {"method": "r²SCAN", "program": "our DFT code", "energy_above_hull_meV_per_atom": 0, "magnetic_order": "none"}, "notes_on_the_results": {"notes": ["VASP then ran HSE06 on two of the defect's structures and on the perfect cell, with the atoms held. Those are the states that were stable in r²SCAN or might become so, and the hybrid hasn't tested any other charge. The valence-band top is the perfect cell's highest level, moved by r²SCAN's step from its k-point to the true top, and the gap of 5.4 eV is HSE06's by our DFT code.", "Its levels in HSE06 aren't settled, since the study in r²SCAN, with self-interaction taken out, traps a hole on it, and the hybrid binds it less than that study does, and by under 0.6 eV if at all, on a structure from that study.", "Counting from the valence-band top, the study from r²SCAN's energies, in the same gap, has (+1/0) at 0.53 eV. That study's energy at a charge of +1 isn't plain r²SCAN's, whose self-interaction tends to spread a carrier. The trapped hole's energy is taken from its orbital, as calculated in the same structure without that carrier. Not all of that study's levels are settled.", "These further numbers aren't settled. By HSE06's own states, at +1 and 0, (+1/0) lies 0.12 eV above the valence-band top."]}, "run_times": {"this_property": ["Our DFT code, r²SCAN single point (4 atoms, 196 k-points): 2 s on 4 vCPUs (AMD EPYC).", "Our DFT code, HSE06 single point with band energies (4 atoms, 100 k-points, bands at 4 k-points): 77 s on 16 vCPUs (Intel Xeon).", "Our DFT code, r²SCAN single point with band energies (4 atoms, 432 k-points, bands at 4 k-points): 4 s on 4 vCPUs (AMD EPYC).", "Our DFT code, r²SCAN DFPT Γ-point phonons, permittivity and Born charges with their ground state (4 atoms, 196 k-points, further k-points of its own for the field's response): 13 s on 4 vCPUs (AMD EPYC).", "pydefect, finite-size charge corrections, 17 runs: 2 to 6 s each on 4 vCPUs (AMD EPYC), summing to 45 s.", "Its runs, timed or not, include those on the perfect crystal, and the semilocal search for the defect's structures."]}}